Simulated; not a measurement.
{"formula": "MgCu5", "space_group": "Cmmm", "property": "electric field gradients and quadrupole couplings", "method": {"name": "r²SCAN", "program": "dft", "known_error": "In our tests on 74 crystals, 83 quadrupole couplings of various elements lay typically 10% from the measured ones, and within 25% four times in five, though small ones can be far off."}, "notes": ["The gradients are for atoms at rest. Vzz is the tensor's principal value of largest size. A coupling is the size of eQVzz/h, for the isotope's tabulated quadrupole moment Q (Stone, IAEA, INDC(NDS)-0833, 2021). A site's number counts its element's sites in the structure's order."], "caution": "Some of these results are doubtful; see the notes after them.", "values": {"sites": {"Mg": {"Vzz_1e21_V_per_m2": 0.23, "asymmetry": 0.34, "isotope": "25Mg", "quadrupole_coupling_size_MHz": 1.09, "highest_NQR_line_MHz": 0.321}, "Cu1": {"Vzz_1e21_V_per_m2": -2.27, "asymmetry": 0.06, "Vzz_axis": "along b", "isotope": "63Cu", "quadrupole_coupling_size_MHz": 12.1, "highest_NQR_line_MHz": 6.05}, "Cu2": {"Vzz_1e21_V_per_m2": -1.08, "asymmetry": 0.09, "Vzz_axis": "along c", "isotope": "63Cu", "quadrupole_coupling_size_MHz": 5.73, "highest_NQR_line_MHz": 2.87}, "Cu3": {"Vzz_1e21_V_per_m2": -0.95, "asymmetry": 0.1, "Vzz_axis": "along a", "isotope": "63Cu", "quadrupole_coupling_size_MHz": 5.08, "highest_NQR_line_MHz": 2.54}}}, "structure": {"cell": {"a": 3.682, "b": 10.939, "c": 3.697}, "sites": [["Mg", "2a", 0, 0, 0], ["Cu", "2c", 0.5, 0, 0.5], ["Cu", "4i", 0, 0.3286, 0], ["Cu", "4j", 0, 0.1722, 0.5]], "relaxed_in": "r²SCAN", "starting_structure": "a calculated one from the Alexandria database"}, "ground_state": {"method": "r²SCAN", "program": "dft", "energy_above_hull_meV_per_atom": 48, "magnetic_order": "none"}, "notes_on_the_results": {"notes": ["By Löwdin's projections, Cu1's d orbitals hold 9.83 electrons, and dxy + dx²−y² − (dxz + dyz)/2 − dz² is +0.01, with z along the axis of Vzz; Cu2's d orbitals hold 9.82 electrons, and dxy + dx²−y² − (dxz + dyz)/2 − dz² is 0.00, with z along the axis of Vzz; Cu3's d orbitals hold 9.82 electrons, and dxy + dx²−y² − (dxz + dyz)/2 − dz² is +0.01, with z along the axis of Vzz. These counts move charge from anions to cations, so they compare only between sites with like neighbours, and to about 0.03 electron. A positive imbalance makes Vzz more positive, but uneven p orbitals, which aren't counted, often outweigh it.", "At Mg, a coarser mesh of k-points may change the gradient by up to a quarter, or by 0.04 × 10²¹ V/m² where it is small."]}, "run_times": {"this_property": ["r²SCAN single point with electric field gradients (6 atoms, 5,346 k-points): 37 s on 16 vCPUs (Intel Xeon).", "r²SCAN single point with electric field gradients (6 atoms, 2,304 k-points): 26 s on 4 vCPUs (AMD EPYC).", "r²SCAN single point (6 atoms, 1,200 k-points): 24 s on 4 vCPUs (AMD EPYC).", "Together these used 13 vCPU-minutes."]}}